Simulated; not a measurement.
{"formula": "CaLa2Pt2", "space_group": "P4/mbm", "property": "relaxed structure and formation energy", "method": {"name": "r²SCAN", "program": "our DFT code", "known_error": "On alloys and other crystals with few anions or none in our tests, it missed measured formation enthalpies by 0.05 eV per atom and volumes by 1.5% on average. Its competing phases and elements may have used any of our builds. Put on one zero, their energies agreed within 0.13 meV per atom in nine of ten, but about one magnetic run in fifty ended in another state."}, "notes": ["A learned potential took the relaxation's first steps, and DFT finished it. No distortion of lower symmetry was looked for, except any that an order of spins or orbitals brings, so the crystal may be unstable against one.", "The values with spin–orbit coupling rest on a further run, with no atom moved. All the others leave it out. In our tests on six compounds, our DFT code and VASP differed by 0.01 eV per atom on average in the coupling's effect on the formation energy.", "The hull is built from a list of measured and predicted phases of these elements, in the same method. Most of those were relaxed by a learned potential and then loosely by DFT, which in a few left the potential's cell as it was.", "In our tests the cohesive energies of 22 transition metals missed by 0.4 eV per atom on average, and a compound carries its elements' errors in proportion.", "The states at the Fermi level are averaged over about 0.1 eV.", "The formation energy is relative to fcc Ca, double hcp La and fcc Pt.", "Our list of phases has no other structure of this formula, so none was compared."], "structure": {"cell": {"a": 8.047, "c": 4.102}, "sites": [["Ca", "2a", 0, 0, 0], ["La", "4h", 0.1595, 0.6595, 0.5], ["Pt", "4g", 0.3605, 0.8605, 0]], "relaxed_in": "r²SCAN", "before_relaxation": {"source": "a calculated one from the Open Quantum Materials Database", "space_group": "P4/mbm", "cell": {"a": 8.052, "c": 4.092}, "sites": [["Ca", "2a", 0, 0, 0], ["La", "4h", 0.1593, 0.6593, 0.5], ["Pt", "4g", 0.3608, 0.8608, 0]]}}, "values": {"formation_energy_eV_per_atom": -1.023, "energy_above_hull_meV_per_atom": 18, "cohesive_energy_eV_per_atom": 5.28, "band_gap_eV": 0.0, "states_at_fermi_level_per_eV_per_atom": 0.77, "unenhanced_sommerfeld_coefficient_mJ_per_K2_per_mol_of_atoms": 1.83, "density_g_per_cm3": 8.85, "volume_Å3_per_atom": 26.57, "magnetic_order": "none", "formation_energy_with_spin_orbit_eV_per_atom": -0.994, "band_gap_with_spin_orbit_eV": 0.0, "states_at_fermi_level_with_spin_orbit_per_eV_per_atom": 0.77, "dimensions_of_bonding": 3, "is_polar": false, "nearest_neighbours_Å": {"La–Pt": 3.07, "Ca–Pt": 3.11}, "neighbours": {"Ca": "4 Pt at 3.11 Å and 8 La at 3.66 Å", "La": "6 Pt (2 at 3.07 and 4 at 3.17 Å), 1 La at 3.63 Å and 4 Ca at 3.66 Å", "Pt": "6 La (2 at 3.07 and 4 at 3.17 Å), 2 Ca at 3.11 Å and 1 Pt at 3.17 Å"}, "lowest_mixture_of_other_formulas": [{"formula": "La4Pt3", "space_group": "R-3c", "share_of_atoms": 0.35, "formation_energy_eV_per_atom": -1.126, "structure_is_from": "Alexandria"}, {"formula": "Ca4LaPt2", "space_group": "C2/c", "share_of_atoms": 0.35, "formation_energy_eV_per_atom": -0.759, "structure_is_from": "our own calculations"}, {"formula": "LaPt", "space_group": "Cmcm", "share_of_atoms": 0.3, "formation_energy_eV_per_atom": -1.273, "structure_is_from": "the Materials Project"}], "energy_above_that_mixture_meV_per_atom": 18}, "notes_on_the_results": {"notes": ["The relaxed crystal is itself among the listed phases, one from OQMD.", "No lower state came from starting with parallel or opposed spins."]}, "run_times": {"relaxation_and_ground_state": ["The learned potential PET-MAD, first guess at the structure, which DFT may not use (10 atoms): 11 s on 4 vCPUs (AMD EPYC).", "Our DFT code, r²SCAN single point, 10 runs (10 atoms): from 11 s (108 k-points, light settings) to 44 s (108 k-points, spin-polarised, light settings) on 4 vCPUs (AMD EPYC), summing to 4.5 min.", "Our DFT code, r²SCAN relaxation (10 atoms, 160 k-points, 5 steps): 10 s on 16 vCPUs (AMD EPYC).", "Our DFT code, r²SCAN single point with band energies (10 atoms, 160 k-points, bands at 103 k-points): 10 s on 16 vCPUs (AMD EPYC).", "Our DFT code, r²SCAN single point with density of states (10 atoms, 64 k-points, 512-point k-mesh for the density of states): 28 s on 4 vCPUs (AMD EPYC).", "Our DFT code, r²SCAN+SOC single point with density of states (10 atoms, 64 k-points, 512-point k-mesh for the density of states): 29 s on 16 vCPUs (AMD EPYC).", "Together these used 34 vCPU-minutes."]}}